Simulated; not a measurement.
{"formula": "Ni2IrSi", "space_group": "P4/mmm", "property": "relaxed structure and formation energy", "method": {"name": "r²SCAN", "program": "dft", "known_error": "On magnetic metals in our tests, it missed measured formation enthalpies by 0.08 eV per atom and volumes by 2% on average. Its competing phases and elements may have used any of our builds. Put on one zero, their energies agreed within 0.13 meV per atom in nine of ten, but about one magnetic run in fifty ended in another state."}, "notes": ["A learned potential took the relaxation's first steps, and DFT finished it. No distortion of lower symmetry was looked for, except any that an order of spins or orbitals brings, so the crystal may be unstable against one.", "The values with spin–orbit coupling rest on a further run, with no atom moved and the spins started along c. All the others leave it out.", "The hull is built from a list of measured and predicted phases of these elements, in the same method. Most of those were relaxed by a learned potential and then loosely by DFT, which in a few left the potential's cell as it was.", "In our tests the cohesive energies of 22 transition metals missed by 0.4 eV per atom on average, and a compound carries its elements' errors in proportion.", "The states at the Fermi level are averaged over about 0.1 eV.", "The formation energy is relative to ferromagnetic fcc Ni, fcc Ir and diamond Si."], "caution": "Some of these results are doubtful; see the notes after them.", "values": {"formation_energy_eV_per_atom": -0.389, "energy_above_hull_meV_per_atom": 51, "cohesive_energy_eV_per_atom": 5.66, "band_gap_eV": 0.0, "states_at_fermi_level_per_eV_per_atom": 0.42, "unenhanced_sommerfeld_coefficient_mJ_per_K2_per_mol_of_atoms": 1.0, "density_g_per_cm3": 12.02, "volume_Å3_per_atom": 11.66, "magnetic_order": "ferromagnetic", "kind_of_order_is_decided_in_this_method": true, "net_moment_μB_per_formula_unit": 0.82, "formation_energy_with_spin_orbit_eV_per_atom": -0.384, "band_gap_with_spin_orbit_eV": 0.0, "states_at_fermi_level_with_spin_orbit_per_eV_per_atom": 0.47, "dimensions_of_bonding": 3, "is_polar": false, "nearest_neighbours_Å": {"Ir–Si": 2.5, "Ni–Ni": 2.5}, "neighbours": {"Ni": "4 Ni at 2.50 Å, 4 Ir at 2.57 Å and 4 Si at 2.57 Å [cuboctahedron]", "Ir": "4 Si at 2.50 Å and 8 Ni at 2.57 Å [cuboctahedron]", "Si": "4 Ir at 2.50 Å and 8 Ni at 2.57 Å [cuboctahedron]"}, "shortest_distances_of_other_pairs_Å": {"Ir–Ir": 3.54, "Si–Si": 3.54}, "lowest_mixture_of_other_formulas": [{"formula": "NiIrSi", "space_group": "F-43m", "share_of_atoms": 0.5, "formation_energy_eV_per_atom": -0.581, "structure_is_from": "OQMD"}, {"formula": "Ni3Si", "space_group": "Pm-3m", "share_of_atoms": 0.333, "formation_energy_eV_per_atom": -0.437, "structure_is_from": "the Materials Project"}, {"formula": "NiIr", "space_group": "I4_1/amd", "share_of_atoms": 0.167, "formation_energy_eV_per_atom": -0.021, "structure_is_from": "Alexandria"}], "energy_above_that_mixture_meV_per_atom": 51}, "structure": {"cell": {"a": 3.541, "c": 3.721}, "sites": [["Ni", "2e", 0, 0.5, 0.5], ["Ir", "1a", 0, 0, 0], ["Si", "1c", 0.5, 0.5, 0]], "relaxed_in": "r²SCAN", "before_relaxation": {"source": "a calculated one from the Alexandria database", "space_group": "P4/mmm", "cell": {"a": 3.578, "c": 3.746}, "sites": [["Ni", "2e", 0, 0.5, 0.5], ["Ir", "1a", 0, 0, 0], ["Si", "1c", 0.5, 0.5, 0]]}}, "notes_on_the_results": {"notes": ["Another structure of this formula, one from Alexandria in space group Fmmm, lies 32 meV per atom below the crystal. That structure has a formation energy of −0.421 eV per atom and 11.7 Å³ per atom, and is listed with 8 atoms in its primitive cell. On its own mesh of k-points, that structure's gap is zero in r²SCAN.", "DFT often gives a metal weak moments that the real one lacks, so this one's may not be real."]}, "run_times": {"relaxation_and_ground_state": ["The learned potential PET-OMat, first guess at the structure, which DFT may not use (4 atoms): 11 s on 4 vCPUs (AMD EPYC).", "r²SCAN single point, 11 runs: from 6 s (4 atoms, 192 k-points, spin-polarised) to 43 s (16 atoms, 196 k-points, spin-polarised, light settings) on 4 vCPUs (Intel Xeon), summing to 3.0 min.", "r²SCAN single point, 2 runs (spin-polarised): 11 s (8 atoms, 2,352 k-points) and 52 s (16 atoms, 1,176 k-points) on 16 vCPUs.", "r²SCAN relaxation (4 atoms, 768 k-points, spin-polarised, 5 steps): 17 s on 4 vCPUs (Intel Xeon).", "r²SCAN relaxation, 4 runs (spin-polarised): from 16 s (8 atoms, 384 k-points, 5 steps) to 74 s (16 atoms, 1,176 k-points, 4 steps) on 16 vCPUs (Intel Xeon), summing to 2.1 min.", "r²SCAN single point, 5 runs (spin-polarised, light settings): from 37 s (8 atoms, 384 k-points) to 2.1 min (16 atoms, 192 k-points) on 4 vCPUs (Intel Xeon), summing to 5.9 min.", "r²SCAN single point with band energies (4 atoms, 4,704 k-points, bands at 382 k-points, spin-polarised): 5 s on 16 vCPUs (AMD EPYC).", "r²SCAN single point with density of states (4 atoms, 2,916 k-points, spin-polarised): 34 s on 4 vCPUs (Intel Xeon).", "r²SCAN+SOC single point with density of states (4 atoms, 2,916 k-points): 33 s on 16 vCPUs (Intel Xeon).", "Together these used 1.7 vCPU-hours."]}}